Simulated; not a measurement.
{"formula": "Zn4Te3Se", "space_group": "P-43m", "property": "piezoelectric response", "method": {"name": "r²SCAN+rVV10, from the Berry phases and stresses of strained cells, the Born charges and the vibrations at Γ, at 0 K, with the response to a field in r²SCAN", "program": "dft", "known_error": "In our tests of r²SCAN on three crystals like wurtzite, d₃₃ was 2 to 20% from the measured one, and a soft crystal's coefficients, or those whose electrons' and atoms' parts largely cancel, can be much further off."}, "notes": ["The coefficients are the independent ones of one domain, in Voigt's notation, with x along a and y in the plane of a and b. e is for a held strain, and d for a free crystal.", "The values leave out spin–orbit coupling.", "The remaining notes are on the crystal's structure and ground state.", "The gap in r²SCAN+rVV10 is typically 20 to 30% too narrow, by our tests.", "With spin–orbit coupling a gap in r²SCAN+rVV10 is usually too narrow, so it needn't be nearer the real one than the gap without."], "caution": "Some of these results are doubtful; see the notes after them.", "structure": {"cell": {"a": 5.974}, "sites": [["Zn", "4e", 0.2406, 0.2406, 0.2406], ["Te", "3c", 0, 0.5, 0.5], ["Se", "1a", 0, 0, 0]], "relaxed_in": "r²SCAN+rVV10", "starting_structure": "an ordered model of a disordered alloy, made by putting other elements into a structure from the Materials Project or the Crystallography Open Database and relaxing it with the learned potential PET-OMat"}, "values": {"largest_longitudinal_e_C_per_m2": 0.05, "largest_longitudinal_d_pC_per_N": 0.8, "largest_shear_d_pC_per_N": 1.3, "size_of_hydrostatic_d_pC_per_N": 0.0, "largest_longitudinal_g_mV_m_per_N": 8.3, "largest_thickness_coupling_k2_percent": 0.0, "largest_shear_thickness_coupling_k2_percent": 0.1, "largest_clamped_film_e31f_C_per_m2": 0.05, "largest_harvesting_figure_GPa": 0.0, "e_C_per_m2": {"e14": 0.05}, "d_pC_per_N": {"d14": 1.3}, "elastic_constants_GPa": {"C11": 77.5, "C12": 44.5, "C44": 35.3}}, "ground_state": {"method": "r²SCAN+rVV10", "program": "dft", "energy_above_hull_meV_per_atom": 18, "magnetic_order": "none"}, "notes_on_the_results": {"notes": ["The longitudinal e is largest in size along [111], at +0.05 C/m². Of that, +0.77 comes from the electrons with the atoms held, and −0.72 from the atoms' shifts, to which the vibration at 184 cm⁻¹ (62% Zn and 38% Te, by kinetic energy) gives −0.44.", "A plate's most nearly longitudinal thickness vibration has a coupling k² of under 0.1%, however the plate is cut. A shear thickness vibration's k² is up to 0.1%, with the normal along [110]. Its motion is along (x, y, z) = (0.00, 0.00, 1.00), with an e of 0.05 C/m² in size and a stiffness at zero field of 35.3 GPa. The static permittivity along that normal is 10.2.", "In a film that its substrate holds in the plane, the transverse coefficient e₃₁,f, which is the charge on its faces for a stretch in the plane, is up to 0.05 C/m² in size, with the film's normal along [001]. The harvesting figure e₃₁,f²/ε is under 0.1 GPa.", "In size, the largest longitudinal d is 0.8 pC/N, along [111]. The largest voltage coefficient g of a plate with electrodes on its faces, which is d over the free crystal's permittivity, both along its normal, is 8.3 mV m/N, along [111]. The largest shear coefficient of any cut is 1.3 pC/N in size, with the field along [001], and the shear in the plane normal to the field. The crystal isn't polar, so an equal pressure on all sides gives no polarisation.", "No total e here reaches 0.1 C/m², and two programs' values can differ by 0.02 C/m², so e and the figures that follow from it are rough."]}, "run_times": {"this_property": ["r²SCAN+rVV10 finite-difference Γ-point phonons with their ground state (8 atoms, 5×5×5 k-mesh): 26 s on 16 vCPUs (AMD EPYC).", "r²SCAN DFPT permittivity and Born charges with their ground state (8 atoms, 5×5×5 k-mesh, 5×5×5 k-mesh for the density and further k-points of its own for the field's response): 55 s on 4 vCPUs (AMD EPYC).", "r²SCAN+rVV10 single point with Berry-phase polarisation, 3 runs (8 atoms, 6×6×6 k-mesh): 34 to 67 s each on 4 vCPUs (AMD EPYC), summing to 2.8 min.", "Together these used 22 vCPU-minutes."]}}